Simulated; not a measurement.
{"formula": "MnHf4(PO4)6", "space_group": "R-3", "property": "band gap and magnetic moments under pressure", "method": {"name": "r²SCAN+U (U = 1.7 eV on Mn), from cells of slightly less and more volume with the shape and atoms relaxed, at 0 K", "program": "dft", "known_error": "In our tests of r²SCAN on nine mostly stiff crystals without moments, the gap's dE/d ln V was on average 1.0 eV from the measured one and its dE/dP 7 meV per GPa, though a soft crystal's error per GPa can be many times that, and those tests say nothing of a magnet's slopes."}, "notes": ["The slopes leave out spin–orbit coupling, which can change them.", "The remaining notes are on the crystal's structure and ground state.", "In our tests on oxides of divalent Mn or Ni, the gap in r²SCAN with a U was mostly too narrow, by up to 1.8 eV.", "r²SCAN+U can choose the wrong magnetic order, or give one to a crystal that really has none."], "caution": "Some of these results are doubtful; see the notes after them.", "values": {"gap_slope_with_pressure_meV_per_GPa": null, "gap_slope_with_log_volume_eV": null, "least_direct_gap_slope_with_log_volume_eV": null, "log_moment_slope_with_log_volume": 0.0, "hydrostatic_bulk_modulus_GPa": 101}, "structure": {"cell": {"a": 8.858, "c": 21.72}, "sites": [["Mn", "3a", 0, 0, 0], ["Hf", "6c", 0, 0, 0.1468], ["Hf", "6c", 0, 0, 0.3658], ["P", "18f", 0.0118, 0.295, 0.7462], ["O", "18f", 0.0157, 0.199, 0.8046], ["O", "18f", 0.0209, 0.2041, 0.4159], ["O", "18f", 0.0173, 0.1984, 0.6894], ["O", "18f", 0.0285, 0.8424, 0.9222]], "relaxed_in": "r²SCAN+U (U = 1.7 eV on Mn)", "starting_structure": "a guess, made by putting other elements into another crystal's structure, and relaxing or resizing it with learned potentials"}, "ground_state": {"method": "r²SCAN+U", "program": "dft", "energy_above_hull_meV_per_atom": 0, "band_gap_eV": 4.92, "band_gap_with_spin_orbit_eV": 4.91, "magnetic_order": "ferromagnetic", "kind_of_order_is_decided_in_this_method": false}, "notes_on_the_results": {"notes": ["With 2% less and more volume (steps of 0.02 in ln V), and the shape and atoms relaxed, in the same magnetic order, the pressure changes by +2.06 and −1.97 GPa, which is a bulk modulus of 101 GPa. Each 1% of volume changes a by 0.20% and c by 0.60%.", "The r²SCAN+U gap changes by −59 meV when squeezed and by −117 meV when stretched. Those make no single slope. The squeezed side alone gives a dE/d ln V of 2.93 eV and the stretched side −5.85, and neither counts as a result.", "The least direct gap changes by +96 meV when squeezed and by −115 meV when stretched. Those make no single slope. The squeezed side alone gives a dE/d ln V of −4.80 eV and the stretched side −5.75, and neither counts as a result.", "The integral of the spin density's size, which is 0.14 μB per atom, changes by +0.01% when squeezed and by −0.01% when stretched, so d ln m/d ln V is 0.00. The net moment doesn't change.", "The remaining notes are on the crystal's structure and ground state.", "The magnetic order is undecided, since the lowest states are too close to rank with confidence. The spins lie 8.9 Å or more apart and hardly couple, so they would be paramagnetic at all but the lowest temperatures.", "The gap depends on the order: in r²SCAN+U and on the same k-points, another state, with opposed spins and no net moment, has a gap that is 0.05 eV wider."]}, "run_times": {"this_property": ["r²SCAN+U relaxation in a fixed cell, 5 runs (35 atoms, 98 k-points, spin-polarised): from 32 s (2 steps) to 78 s (6 steps) on 16 vCPUs (AMD EPYC), summing to 4.8 min.", "r²SCAN+U single point with band energies, 3 runs (35 atoms, 98 k-points, spin-polarised): from 24 s (bands at 32 k-points) to 33 s (bands at 30 k-points) on 16 vCPUs (AMD EPYC), summing to 90 s.", "Together these used 1.7 vCPU-hours."]}}